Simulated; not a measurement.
{"formula": "NaFeI4", "space_group": "I-4", "property": "magnetocrystalline anisotropy and orbital moments", "method": {"name": "r²SCAN with spin–orbit coupling, in the projected form, by second variation", "program": "dft", "known_error": "On insulators with first-row d³ or high-spin d⁵ ions in our tests, it missed the measured anisotropy by up to 0.35 meV per magnetic atom. On eight of those in the DFT code, second variation missed by up to 0.13 meV, which was half of that crystal's measured value, and gave the wrong sign for one with a tiny anisotropy. r²SCAN has no unique form for spins that can tilt. On 60 random magnets with small cells, in the DFT code but with older PAW data and coarser k-meshes, the spin–orbit part in its multicollinear form, which we trust less, differed from the projected form's by a median of 21%, and had the other sign for 6. In the projected form, second variation came within 10% of self-consistent runs for 56 of the 58 of those that had both."}, "notes": ["None of the insulators with first-row d³ or high-spin d⁵ ions that we set against measurement had a measured anisotropy over 0.3 meV per magnetic atom. Where the calculated one was larger, PBE and r²SCAN have differed by as much as a factor of two or three.", "The anisotropy is for 0 K, and includes the dipolar energy. We haven't tested the orbital moments against measurements.", "The remaining notes are on the crystal's structure and ground state.", "In our tests on five chlorides and bromides, the gap in r²SCAN with a U was up to 1.5 eV too narrow.", "With spin–orbit coupling a gap in r²SCAN+U+rVV10 is usually too narrow, so it needn't be nearer the real one than the gap without.", "r²SCAN+U+rVV10 can choose the wrong magnetic order, or give one to a crystal that really has none."], "caution": "The crystal's structure or ground state is in some doubt; see the notes after the results.", "structure": {"cell": {"a": 6.667, "c": 11.467}, "sites": [["Na", "2a", 0, 0, 0], ["Fe", "2c", 0, 0.5, 0.25], ["I", "8g", 0.1955, 0.2414, 0.3706]], "relaxed_in": "r²SCAN+U+rVV10 (U = 2.5 eV on Fe)", "starting_structure": "a calculated one, made by putting other elements into a structure from the Materials Project or the Crystallography Open Database and relaxing it with the learned potential PET-OMat"}, "values": {"anisotropy_constant_MJ_per_m3": 0.42, "anisotropy_energy_meV_per_magnetic_atom": 0.66, "easy_axis": "c", "direction_is_clear_of_the_known_error": true, "orbital_moments_μB": {"spins along c": {"Fe": 0.13, "I": 0.033}, "spins along a": {"Fe": 0.122, "I": 0.033}}}, "ground_state": {"method": "r²SCAN+U+rVV10", "program": "dft", "energy_above_hull_meV_per_atom": 102, "magnetic_order": "antiferromagnetic"}, "notes_on_the_results": {"notes": ["In the calculated order, spins are parallel out to 6.67 Å, and opposed in all of the Fe–Fe pairs at 7.42 Å and in none at 9.43 Å. The real crystal's pattern can be another.", "Spin–orbit coupling is added to the collinear state by second variation. In r²SCAN the spin moments within atomic spheres are Fe ±3.73, I ±0.13 μB. This calculation leaves out the U, so its moments and gap differ from the ground state's. Without spin–orbit coupling, and on a rough k-mesh, the gap is about 1.5 eV.", "The easy axis is c. Spins at right angles to it, along a, cost 0.66 meV per magnetic atom more, so K = 0.42 MJ/m³.", "In meV per magnetic atom, the energy along a less that along c is made of +0.69 from spin–orbit coupling in second variation and −0.03 from the dipolar fields between the atoms (without a sample's shape). Half the change in each element's spin–orbit energy is Na +0.00, Fe +0.21, I +0.42. That splits what two elements cause together equally between them, and would add up to the first part if second order were exact.", "Orbital moments are means over a site's atoms, projected on orthogonalised (Löwdin) atomic orbitals, in second variation, and positive where parallel to the atom's spin.", "The dipolar part is summed over the spin density of the run without spin–orbit coupling. It leaves out each atom's field on itself, taking an atom to be all the points that lie nearest to it.", "In its projected form, r²SCAN sees the spin density only along the direction that is being tested, so a tilt of the spins away from that direction has no exchange field.", "The finest k-mesh has 144 points, with a smearing of 0.05 eV. The directions are compared by their free energies at that smearing. The PAW data and the cutoff, of 561 eV, are the defaults of the DFT code.", "The remaining notes are on the crystal's structure and ground state.", "Another structure of this formula, one built by analogy with a form of NaFeBr₄, in space group Pnma, lies 36 meV per atom below the crystal."]}, "run_times": {"this_property": ["r²SCAN single point (12 atoms, 18 k-points, spin-polarised): 21 s on 8 vCPUs (Intel Xeon).", "NumPy and SciPy, dipolar sum over the spin density: 16 s on 8 vCPUs (Intel Xeon).", "r²SCAN single point with force-theorem magnetic anisotropy, continued from the converged state, 2 runs (12 atoms, 18 k-points, spin-polarised): 53 s and 2.2 min (144-point k-mesh for the non-self-consistent bands) on 8 vCPUs (Intel Xeon).", "Together these used 30 vCPU-minutes."]}}